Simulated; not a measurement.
{"formula": "Cu2Au2Si", "space_group": "Fmm2", "property": "relaxed structure and formation energy", "method": {"name": "r²SCAN", "program": "dft", "known_error": "On alloys and other crystals with few anions or none in our tests, it missed measured formation enthalpies by 0.05 eV per atom and volumes by 1.5% on average. Its competing phases and elements may have used any of our builds. Put on one zero, their energies agreed within 0.13 meV per atom in nine of ten, but about one magnetic run in fifty ended in another state."}, "notes": ["A learned potential took the relaxation's first steps, and DFT finished it. No distortion of lower symmetry was looked for, except any that an order of spins or orbitals brings, so the crystal may be unstable against one.", "The values with spin–orbit coupling rest on a further run, with no atom moved. All the others leave it out.", "The hull is built from a list of measured and predicted phases of these elements, in the same method. Most of those were relaxed by a learned potential and then loosely by DFT, which in a few left the potential's cell as it was.", "In our tests the cohesive energies of 22 transition metals missed by 0.4 eV per atom on average, and a compound carries its elements' errors in proportion.", "The states at the Fermi level are averaged over about 0.1 eV.", "The formation energy is relative to fcc Cu, fcc Au and diamond Si.", "Our list of phases has no other structure of this formula, so none was compared."], "values": {"formation_energy_eV_per_atom": 0.008, "energy_above_hull_meV_per_atom": 58, "cohesive_energy_eV_per_atom": 3.85, "band_gap_eV": 0.0, "states_at_fermi_level_per_eV_per_atom": 0.14, "unenhanced_sommerfeld_coefficient_mJ_per_K2_per_mol_of_atoms": 0.33, "density_g_per_cm3": 11.84, "volume_Å3_per_atom": 15.4, "magnetic_order": "none", "formation_energy_with_spin_orbit_eV_per_atom": -0.001, "band_gap_with_spin_orbit_eV": 0.0, "states_at_fermi_level_with_spin_orbit_per_eV_per_atom": 0.14, "dimensions_of_bonding": 3, "is_polar": true, "nearest_neighbours_Å": {"Cu–Si": 2.33, "Au–Si": 2.47}, "neighbours": {"Cu": "2 Si at 2.33 and 2.38 Å (150° apart), 6 Au (2 at 2.72, 2 at 2.85 and 2 at 2.90 Å) and 3 Cu (1 at 2.82 and 2 at 2.90 Å)", "Au": "2 Si at 2.47 Å (148° apart), 6 Cu (2 at 2.72, 2 at 2.85 and 2 at 2.90 Å) and 3 Au (2 at 2.91 and 1 at 3.03 Å)", "Si": "4 Cu (2 at 2.33 and 2 at 2.38 Å) and 4 Au at 2.47 Å"}, "lowest_mixture_of_other_formulas": [{"formula": "Au4Si", "space_group": "I-42m", "share_of_atoms": 0.5, "formation_energy_eV_per_atom": -0.019, "structure_is_from": "OQMD"}, {"formula": "Cu4Si", "space_group": "P2_13", "share_of_atoms": 0.5, "formation_energy_eV_per_atom": -0.081, "structure_is_from": "our own calculations"}], "energy_above_that_mixture_meV_per_atom": 58}, "structure": {"cell": {"a": 7.191, "b": 7.678, "c": 5.58}, "sites": [["Cu", "8d", 0.1959, 0, 0], ["Au", "8c", 0, 0.197, 0.318], ["Si", "4a", 0, 0, 0.6671]], "relaxed_in": "r²SCAN", "before_relaxation": {"source": "a calculated one from the Alexandria database", "space_group": "Fmm2", "cell": {"a": 7.363, "b": 7.856, "c": 5.529}, "sites": [["Cu", "8d", 0.2004, 0, 0], ["Au", "8c", 0, 0.1983, 0.3157], ["Si", "4a", 0, 0, 0.6685]]}}, "notes_on_the_results": {"notes": ["No lower state came from starting with parallel spins.", "Its electrons could fill whole bands, but these overlap the next by at least 1.79 eV."]}, "run_times": {"relaxation_and_ground_state": ["The learned potential PET-MAD, first guess at the structure, which DFT may not use (5 atoms): 17 s on 4 vCPUs (AMD EPYC).", "r²SCAN single point, 5 runs (5 atoms): from 10 s (5×5×5 k-mesh, spin-polarised) to 24 s (11×11×11 k-mesh) on 4 vCPUs (AMD EPYC), summing to 74 s.", "r²SCAN relaxation (5 atoms, 8×8×8 k-mesh, 7 steps): 24 s on 4 vCPUs (AMD EPYC).", "r²SCAN relaxation (5 atoms, 11×11×11 k-mesh, 5 steps): 15 s on 16 vCPUs (AMD EPYC).", "r²SCAN single point with band energies (5 atoms, 588 k-points, bands at 464 k-points): 26 s on 4 vCPUs (AMD EPYC).", "r²SCAN single point with density of states (5 atoms, 256 k-points, 2,048-point k-mesh for the density of states): 16 s on 4 vCPUs (AMD EPYC).", "r²SCAN+SOC single point with density of states (5 atoms, 256 k-points, 2,048-point k-mesh for the density of states): 19 s on 16 vCPUs (AMD EPYC).", "Together these used 20 vCPU-minutes."]}}